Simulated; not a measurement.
{"formula": "RhSe2", "space_group": "Pnma", "property": "electric field gradients and quadrupole couplings", "method": {"name": "r²SCAN", "program": "dft", "known_error": "In our tests on 74 crystals, 83 quadrupole couplings of various elements lay typically 10% from the measured ones, and within 25% four times in five, though small ones can be far off."}, "notes": ["The gradients are for atoms at rest. Vzz is the tensor's principal value of largest size. A site's number counts its element's sites in the structure's order."], "caution": "Some of these results are doubtful; see the notes after them.", "structure": {"cell": {"a": 21.113, "b": 3.729, "c": 5.994}, "sites": [["Rh", "4c", 0.0756, 0.25, 0.0743], ["Rh", "4c", 0.3052, 0.25, 0.0556], ["Se", "4c", 0.1215, 0.25, 0.4525], ["Se", "4c", 0.2634, 0.25, 0.6788], ["Se", "4c", 0.3597, 0.25, 0.4298], ["Se", "4c", 0.4926, 0.25, 0.7236]], "relaxed_in": "r²SCAN", "starting_structure": "a calculated one from the Materials Project"}, "values": {"sites": {"Rh1": {"Vzz_1e21_V_per_m2": -1.22, "asymmetry": 0.01, "Vzz_axis": "towards a neighbouring Se"}, "Rh2": {"Vzz_1e21_V_per_m2": 4.51, "asymmetry": 0.99}, "Se1": {"Vzz_1e21_V_per_m2": -23.7, "asymmetry": 0.15}, "Se2": {"Vzz_1e21_V_per_m2": 26.2, "asymmetry": 0.54}, "Se3": {"Vzz_1e21_V_per_m2": 34.7, "asymmetry": 0.53}, "Se4": {"Vzz_1e21_V_per_m2": -7.39, "asymmetry": 0.18}}}, "ground_state": {"method": "r²SCAN", "program": "dft", "energy_above_hull_meV_per_atom": 0, "magnetic_order": "none"}, "notes_on_the_results": {"notes": ["By Löwdin's projections, Rh1's d orbitals hold 8.14 electrons, and dxy + dx²−y² − (dxz + dyz)/2 − dz² is +0.01, with z along the axis of Vzz; Rh2's d orbitals hold 8.17 electrons, and dxy + dx²−y² − (dxz + dyz)/2 − dz² is +0.06, with z along the axis of Vzz. These counts move charge from anions to cations, so they compare only between sites with like neighbours, and to about 0.03 electron. A positive imbalance makes Vzz more positive, but uneven p orbitals, which aren't counted, often outweigh it.", "At Se1, Se2, Se3 and Se4, a coarser mesh of k-points may change the gradient by up to a quarter, or by 0.04 × 10²¹ V/m² where it is small.", "Where the asymmetry is near 1, Vzz's sign and axis say little."]}, "run_times": {"this_property": ["r²SCAN single point with electric field gradients, 2 runs (24 atoms): 41 s (196 k-points) and 47 s (416 k-points) on 16 vCPUs (AMD EPYC).", "r²SCAN single point (24 atoms, 196 k-points): 46 s on 16 vCPUs (AMD EPYC).", "Together these used 36 vCPU-minutes."]}}